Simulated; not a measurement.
{"formula": "InGeMoO6", "space_group": "P4_2nm", "property": "band gap and magnetic moments under pressure", "method": {"name": "r²SCAN+U (U = 2.7 eV on Mo), from cells of slightly less and more volume with the shape and atoms relaxed, at 0 K", "program": "dft", "known_error": "In our tests of r²SCAN on nine mostly stiff crystals without moments, the gap's dE/d ln V was on average 1.0 eV from the measured one and its dE/dP 7 meV per GPa, though a soft crystal's error per GPa can be many times that, and those tests say nothing of a magnet's slopes."}, "notes": ["The remaining notes are on the crystal's structure and ground state.", "The gap in r²SCAN+U may be too narrow, but a U on Mo or W can also open a gap in a crystal that is really a metal.", "r²SCAN+U can choose the wrong magnetic order, or give one to a crystal that really has none.", "A U can give moments to a compound with one d electron that really has none, as it does the metal SrVO₃, and VO₂, whose ions really pair."], "caution": "Some of these results are doubtful; see the notes after them.", "values": {"gap_slope_with_pressure_meV_per_GPa": 2.7, "gap_slope_with_log_volume_eV": -0.62, "least_direct_gap_slope_with_log_volume_eV": -0.61, "log_moment_slope_with_log_volume": 0.52, "hydrostatic_bulk_modulus_GPa": 230}, "structure": {"cell": {"a": 4.61, "c": 9.335}, "sites": [["In", "2a", 0, 0, 0], ["Ge", "2a", 0, 0, 0.3349], ["Mo", "2a", 0, 0, 0.666], ["O", "4c", 0.1802, 0.1802, 0.4969], ["O", "4c", 0.2055, 0.2055, 0.1849], ["O", "4c", 0.213, 0.213, 0.8251]], "relaxed_in": "r²SCAN+U (U = 2.7 eV on Mo)", "starting_structure": "a calculated one from the Alexandria database"}, "ground_state": {"method": "r²SCAN+U", "program": "dft", "energy_above_hull_meV_per_atom": 43, "band_gap_eV": 1.97, "magnetic_order": "antiferromagnetic"}, "notes_on_the_results": {"notes": ["With 2% less and more volume (steps of 0.02 in ln V), and the shape and atoms relaxed, in the same magnetic order, the pressure changes by +4.82 and −4.39 GPa, which is a bulk modulus of 230 GPa. Each 1% of volume changes a by 0.38% and c by 0.24%.", "The r²SCAN+U gap changes by +12 meV when squeezed and by −13 meV when stretched, so dE/d ln V is −0.62 eV and dE/dP is 2.7 meV per GPa.", "The least direct gap changes by +12 meV when squeezed and by −13 meV when stretched, so its dE/d ln V is −0.61 eV and its dE/dP is 2.6 meV per GPa.", "The integral of the spin density's size, which is 0.13 μB per atom, changes by −1.00% when squeezed and by +1.07% when stretched, so d ln m/d ln V is 0.52.", "A slope of under 1 eV in the volume is within the method's error, so even its sign is unsure."]}, "run_times": {"this_property": ["r²SCAN+U relaxation in a fixed cell, 5 runs (18 atoms, 192 k-points, spin-polarised): from 24 s (1 step) to 44 s (5 steps) on 16 vCPUs (AMD EPYC), summing to 2.8 min.", "r²SCAN+U single point with band energies, 3 runs (18 atoms, 192 k-points, bands at 48 k-points, spin-polarised): 23 to 28 s each on 16 vCPUs (AMD EPYC), summing to 79 s.", "Together these used 66 vCPU-minutes."]}}